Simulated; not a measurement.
{"formula": "CsRuF5", "space_group": "C2/c", "property": "magnetic ground state among collinear orders", "method": {"name": "r²SCAN", "program": "dft", "known_error": "On insulators without a U in our tests, it told rightly whether a magnet has a net moment or is an antiferromagnet in 124 of 135, missed measured ordered moments by 0.4 μB on average, and gave an order to 9 of 22 that really have none. Its competing phases and elements may have used any of our builds. Put on one zero, their energies agreed within 0.13 meV per atom in nine of ten, but about one magnetic run in fifty ended in another state."}, "notes": ["The moments are spins alone, and a site's is that within a sphere whose radius is about 0.4 of its atom's shortest bond. That holds only a third to three quarters of a 4d or 5d ion's spin.", "A label such as F2 counts that element's sites, in the structure's order."], "caution": "Some of these results are doubtful; see the notes after them.", "values": {"magnetic_order": "antiferromagnetic", "kind_of_order_is_decided_in_this_method": true, "net_moment_μB_per_formula_unit": 0.0, "site_moments_μB": {"Ru": [1.16, -1.16], "F2": [0.07, -0.07], "F3": [0.11, -0.11]}, "list_of_orders": [{"order": "spins opposed in none of the Ru–Ru pairs at 3.83 Å and all at 5.79 Å", "energy_meV_per_magnetic_atom": -0.3}, {"order": "parallel spins", "energy_meV_per_magnetic_atom": 0}, {"order": "the ground state's order (spins opposed in all of the Ru–Ru pairs at 3.83 Å and all at 5.79 Å)", "energy_meV_per_magnetic_atom": 1.2}, {"order": "spins opposed in all of the Ru–Ru pairs at 3.83 Å and none at 5.79 Å", "energy_meV_per_magnetic_atom": 1.7}]}, "structure": {"cell": {"a": 8.257, "b": 8.097, "c": 7.608, "beta": 93.7}, "sites": [["Cs", "4e", 0, 0.539, 0.25], ["Ru", "4a", 0, 0, 0], ["F", "4e", 0, -0.0774, 0.25], ["F", "8f", 0.0727, 0.2171, 0.0667], ["F", "8f", 0.2196, 0.061, 0.4945]], "relaxed_in": "r²SCAN", "starting_structure": "a calculated one from the Alexandria database"}, "ground_state": {"method": "r²SCAN", "program": "dft", "energy_above_hull_meV_per_atom": 40}, "notes_on_the_results": {"notes": ["By their coarse meshes of k-points, the list's energies can be several meV off.", "The crystal's relaxation moved far from the starting structure.", "The crystal lies 40 meV per atom above another structure of this formula, one built by analogy in space group P2_12_12_1.", "Spins are opposed in all of the Ru–Ru pairs at 3.80 Å. The spins form alternating (1 0 −1) layers, 2.9 Å apart. The pairs that F bridges at over 140° are Ru–F–Ru at 3.80 Å (144°), all opposed.", "This is the lowest state found from 13 collinear starts. The list's distances and energies, per Ru, are from rougher runs with fewer k-points, on the structure relaxed from parallel spins. With the two compared states relaxed and with the full k-points, this state lies 19.6 meV per Ru below parallel spins. The order that is lowest in the list has no final run to set against this one, so the pattern of the opposed spins is in doubt. The list leaves out further states, from +4.8 up.", "This order ends lower than in the list, after a relaxation that shifts atoms by up to 0.11 Å.", "Without a U, the gap in r²SCAN of a compound with moments on an open d shell can be several times too narrow.", "The ground state leaves out spin–orbit coupling, which is strong on Ru, and can change or remove the moments, and with them the order and any gap."]}}